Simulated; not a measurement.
{"formula": "Cu2ZnGeS4", "space_group": "I-4", "property": "an insulator's quasiparticle gap, as photoemission measures it", "method": {"name": "G₀W₀, starting from the crystal as relaxed in r²SCAN", "program": "dft", "settings": {"start": "HSE06"}, "as_run": ["G₀W₀ from HSE06, by the DFT code, on the structure that r²SCAN relaxed in the DFT code, with the screening's full dependence on frequency and without spin–orbit coupling or phonons."], "by_quantity": ["band gap, least direct gap: G₀W₀ from HSE06"], "in_general": "One step of many-body perturbation theory corrects a starting functional's band edges for screened exchange and correlation. Excitons, phonons and spin–orbit coupling, which usually lower absorption edges, are left out. Started from r²SCAN it averaged 0.1 eV above 24 simple solids' measured gaps, and started from HSE06 0.3, scattering by 0.2. Those tests extrapolated the basis, where this calculation takes the DFT code's correction for it, and their errors needn't hold where compact d or f levels form a band edge. The DFT code calculates the quasiparticle levels. Our own scripts extrapolate them in k-points, apply the DFT code's correction for the incomplete basis, interpolate the corrections onto the crystal's denser bands, and for heavy atoms may estimate spin–orbit coupling from its effect in r²SCAN."}, "notes": ["G₀W₀ from HSE06, by the DFT code, on the structure that r²SCAN relaxed in the DFT code, with the screening's full dependence on frequency and without spin–orbit coupling or phonons."], "caution": "Some of these results are doubtful; see the notes after them.", "structure": {"cell": {"a": 5.308, "c": 10.526}, "sites": [["Cu", "2a", 0, 0, 0], ["Cu", "2c", 0, 0.5, 0.25], ["Zn", "2b", 0, 0, 0.5], ["Ge", "2d", 0, 0.5, 0.75], ["S", "8g", 0.2423, 0.2501, 0.8729]], "relaxed_in": "r²SCAN", "starting_structure": "a calculated one from the Materials Cloud three-dimensional crystals database, as copied in the data set Massive Atomic Diversity"}, "values": {"band_gap_by_G₀W₀_from_HSE06_in_eV": 2.25, "least_direct_gap_by_G₀W₀_from_HSE06_in_eV": 2.25, "excess_of_the_least_direct_gap_over_the_band_gap_by_G₀W₀_from_HSE06_in_eV": 0}, "notes_on_the_results": {"notes": ["Band gap by G₀W₀: 2.25 eV, direct, at Γ.", "In HSE06, G₀W₀'s two edge states lie 1.91 eV apart. With bare exact exchange in place of HSE06's exchange and correlation they would lie 9.4 eV apart, so screening takes back 7.2 eV. The quasiparticles' weights Z are 0.76 at the top and 0.80 at the bottom.", "Convergence: 75 k-points, with the screening and the empty bands cut off at 100 eV, give an unconverged 1.91 eV between the final edge states. Extrapolating the mesh, from 32 and 75 points, changes that by 0.00 eV. The DFT code's own correction for the incomplete basis, taken from two further runs on that finer mesh, one without it and one with it and with the program's own choice of bands and screening cutoff, changes those states' separation by +0.34 eV. The numerical error is about ±0.25 eV, mostly from the basis. That error's share from the basis isn't measured for this crystal, but is taken as 40% of the correction, and at least 0.25 eV.", "The compact d levels of Cu and Zn converge very slowly with the basis in GW, so where they form a band edge, the gap rests on the DFT code's correction for that basis, and may be off by a few tenths of an eV. But its accuracy isn't established for Zn, where the error may be larger. Spin–orbit coupling changes r²SCAN's gap by under 0.02 eV."], "on_the_method": {"caveats": ["The compact d levels of Cu and Zn converge very slowly with the basis in GW, so where they form a band edge, the gap rests on the DFT code's correction for that basis, and may be off by a few tenths of an eV. But its accuracy isn't established for Zn, where the error may be larger.", "The numerical error is about ±0.25 eV, mostly from the basis. That error's share from the basis isn't measured for this crystal, but is taken as 40% of the correction, and at least 0.25 eV."], "uncertainty_of_the_calculation": {"band gap": "0.25 eV"}}}, "run_times": {"this_calculation": ["G₀W₀@HSE06 quasiparticle energies with their ground state (8 atoms, 32 k-points, 381 bands, 100 eV screening cutoff): 48 s on 4 vCPUs (AMD EPYC).", "G₀W₀@HSE06 quasiparticle energies with their ground state (8 atoms, 75 k-points, 381 bands, 100 eV screening cutoff): 67 s on 16 vCPUs (AMD EPYC).", "G₀W₀@HSE06 quasiparticle energies without the basis correction, with their ground state (8 atoms, 75 k-points, 381 bands, 100 eV screening cutoff): 96 s on 16 vCPUs (Intel Xeon).", "G₀W₀@HSE06 quasiparticle energies with the basis correction, with their ground state (8 atoms, 75 k-points, 245 bands, 100 eV screening cutoff): 99 s on 16 vCPUs (Intel Xeon).", "r²SCAN single point with band energies (8 atoms, 75 k-points, bands at 17 k-points): 11 s on 4 vCPUs (AMD EPYC).", "r²SCAN+SOC single point with band energies (8 atoms, 75 k-points, with a search for the band edges over many further k-points): 15 s on 16 vCPUs (AMD EPYC).", "Together these used 78 vCPU-minutes."]}}